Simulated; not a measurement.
{"formula": "Ba8Pt3Au2", "space_group": "C2/m", "property": "electric field gradients and quadrupole couplings", "method": {"name": "r²SCAN", "program": "dft", "known_error": "These runs use's own PAW data, which differ from the ground state's."}, "notes": ["The gradients are for atoms at rest. Vzz is the tensor's principal value of largest size. A coupling is the size of eQVzz/h, for the isotope's tabulated quadrupole moment Q (Stone, IAEA, INDC(NDS)-0833, 2021). A site's number counts its element's sites in the structure's order.", "Spin–orbit coupling is left out, which can move the gradients at and beside Pt and Au. In our tests it moved some heavy elements' by next to nothing, and Bi's in Bi₂Se₃ by over half."], "caution": "Some of these results are doubtful; see the notes after them.", "structure": {"cell": {"a": 16.749, "b": 9.058, "c": 7.79, "beta": 109.49}, "sites": [["Ba", "4i", 0.1081, 0, 0.4165], ["Ba", "4i", 0.3893, 0, 0.5869], ["Ba", "8j", 0.1164, 0.2355, 0.9087], ["Pt", "2a", 0, 0, 0], ["Pt", "4h", 0, 0.2556, 0.5], ["Au", "4i", 0.257, 0, 0.8354]], "relaxed_in": "r²SCAN", "starting_structure": "a calculated one from the Alexandria database"}, "values": {"sites": {"Ba1": {"Vzz_1e21_V_per_m2": -5.27, "asymmetry": 0.57, "isotope": "137Ba", "quadrupole_coupling_size_MHz": 30.1, "highest_NQR_line_MHz": 15.8}, "Ba2": {"Vzz_1e21_V_per_m2": -6.61, "asymmetry": 0.97, "isotope": "137Ba", "quadrupole_coupling_size_MHz": 37.7, "highest_NQR_line_MHz": 21.6}, "Ba3": {"Vzz_1e21_V_per_m2": -3.96, "asymmetry": 0.25, "isotope": "137Ba", "quadrupole_coupling_size_MHz": 22.6, "highest_NQR_line_MHz": 11.4}, "Pt1": {"Vzz_1e21_V_per_m2": 5.66, "asymmetry": 0.19}, "Pt2": {"Vzz_1e21_V_per_m2": 2.49, "asymmetry": 0.83}, "Au": {"Vzz_1e21_V_per_m2": 1.57, "asymmetry": 0.76, "Vzz_axis": "towards a neighbouring Ba", "isotope": "197Au", "quadrupole_coupling_size_MHz": 20.7, "highest_NQR_line_MHz": 11.3}}}, "ground_state": {"method": "r²SCAN", "program": "dft", "energy_above_hull_meV_per_atom": 37, "magnetic_order": "none"}, "notes_on_the_results": {"notes": ["At Au, a coarser mesh of k-points changes the gradient by 13%.", "By Löwdin's projections in the DFT code, Au's d orbitals hold 9.74 electrons, and dxy + dx²−y² − (dxz + dyz)/2 − dz² is +0.01, with z along the axis of Vzz. These counts move charge from anions to cations, so they compare only between sites with like neighbours, and to about 0.03 electron. A positive imbalance makes Vzz more positive, but uneven p orbitals, which aren't counted, often outweigh it.", "The gradient at Pt1 and Pt2 is what is left of large parts that cancel.", "The gradient at Au is less sure than the known error says. Those of linear gold(I) were 11 to 38% too small, and those of square-planar gold(III) up to 1.9 mm/s off, most of all where the measured one is near zero.", "At Ba1, Ba2, Ba3, Pt1 and Pt2, a coarser mesh of k-points may change the gradient by up to a quarter, or by 0.04 × 10²¹ V/m² where it is small.", "We haven't compared a gradient at Pt1 and Pt2 with measurement, so the known error doesn't cover it.", "Where the asymmetry is near 1, Vzz's sign and axis say little."]}, "run_times": {"this_property": ["r²SCAN single point with electric field gradients (13 atoms, 384 k-points): 96 s on 16 vCPUs (Intel Xeon).", "r²SCAN single point with electric field gradients on a coarser k-mesh as a check (13 atoms, 189 k-points): 1.9 min on 4 vCPUs (Intel Xeon).", "r²SCAN single point (13 atoms, 189 k-points): 31 s on 16 vCPUs (AMD EPYC).", "Together these used 41 vCPU-minutes."]}}